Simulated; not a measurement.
{"formula": "TiPt", "space_group": "Pmma", "property": "relaxed structure and ground state", "method": {"name": "MS2", "program": "VASP 6.6.1", "in_general": "The crystal is relaxed with density functional theory in VASP, a plane-wave PAW code, using MS2, a meta-GGA functional, with spin. DFT starts from a learned potential's guess (PET-MAD or PET-OMat) where that lies near the starting structure, and from the starting structure too where the guess goes far. A few collinear magnetic orders are tried wherever a moment survives, and the relaxation keeps the starting symmetry unless such an order lowers it. All this is at 0 K, for perfectly ordered crystals, without zero-point energy, spin–orbit coupling, a Hubbard U or long-range dispersion forces. VASP gives the energies, forces and stresses, and our own optimiser moves the atoms and the cell, with the stress corrected for the finite cutoff. In our tests, runs on one structure settled in states up to 0.17 eV per atom apart, and volumes were up to 8% too small."}, "structure": {"cell": {"a": 4.586, "b": 2.745, "c": 4.828}, "sites": [["Ti", "2e", 0.25, 0, 0.1976], ["Pt", "2f", 0.25, 0.5, 0.6863]], "relaxed_in": "MS2", "starting_structure": "a calculated one from the Materials Project", "before_relaxation": {"space_group": "Pmma", "cell": {"a": 4.6, "b": 2.768, "c": 4.85}, "sites": [["Ti", "2e", 0.25, 0, 0.1988], ["Pt", "2f", 0.25, 0.5, 0.6878]]}}, "values": {"volume_Å3_per_atom": 15.2, "density_g_per_cm3": 13.27, "formation_energy_eV_per_atom": -0.968, "band_gap_eV": 0.0, "magnetic_order": "none"}, "notes_on_the_results": {"notes": ["Relaxed TiPt: space group Pmma, 4 atoms in the primitive cell, 15.20 Å³ per atom, 13.27 g/cm³", "Neighbours: Ti has 8 Pt (6 at 2.73 and 2 at 2.82 Å) and 4 Ti (2 at 2.74 and 2 at 2.98 Å) [anticuboctahedron]. Pt has 8 Ti (6 at 2.73 and 2 at 2.82 Å) and 4 Pt (2 at 2.74 and 2 at 2.91 Å) [anticuboctahedron].", "Formation energy: −0.968 eV per atom, from hcp Ti (space group P6_3/mmc) and fcc Pt (space group Fm-3m).", "Magnetism: no moments. Weak ones appear on a coarse mesh of k-points, but not on the finest.", "Band gap (MS2): none, so it is a metal. The density of states at the Fermi level, averaged over about 0.1 eV, is 0.88 per eV per atom."]}, "run_times": {"this_calculation": ["VASP, MS2 single point, 4 runs (4 atoms, light settings): from 63 s (72 k-points, spin-polarised) to 4.4 min (400 k-points, spin-polarised) on 4 vCPUs, summing to 8.9 min.", "The learned potential PET-OMat, finite-difference Hessian to precondition DFT's relaxation, 4 runs (4 atoms): 7 to 8 s each on 4 vCPUs (Intel Xeon), summing to 29 s.", "VASP, MS2 relaxation, 4 runs (4 atoms, spin-polarised): from 2.7 min (320 k-points, 4 steps) to 13 min (1,792 k-points, 3 steps) on 16 vCPUs, summing to 32 min.", "VASP, MS2 single point with band energies (4 atoms, 672 k-points, bands at 320 k-points): 2.2 min on 16 vCPUs (AMD EPYC).", "Together these used 9.7 vCPU-hours."]}}